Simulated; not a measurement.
{"formula": "ZnTe", "space_group": "F-43m", "property": "Seebeck coefficient against doping and temperature", "of": {"carriers": "electrons"}, "method": {"name": "Boltzmann equation at a constant relaxation time, on HSE06's bands with spin–orbit coupling, as our own script fitted them to its levels and r²SCAN's", "program": "The DFT code and BoltzTraP2 26.3.1", "known_error": "In our only tests with gaps over 1 eV in r²SCAN, on three oxides and TiCoSb, whose gaps reach 2.2 eV, it fell short of all 14 measured coefficients, typically by a third."}, "notes": ["BoltzTraP2 interpolated the bands from 111 k-points that symmetry leaves distinct, and misses further points near the edges by about 1 meV.", "Each mass is that of one parabolic band with as many electrons and the same conductivity or Seebeck coefficient.", "While one sign of carrier conducts, the coefficient depends on how the relaxation time changes with energy, and not on its length. The second set of values has scattering in proportion to the density of states, which in doped crystals missed measurements by more, nearly always falling short, and sometimes had the wrong sign.", "Doping only moves the Fermi level in the static crystal's bands, which is crude at 10²¹ per cm³. Phonon drag and polarons are left out, and whether the crystal can be so doped or so heated isn't calculated.", "The remaining notes are on the crystal's structure and ground state.", "The gap in r²SCAN+rVV10 is typically 20 to 30% too narrow, by our tests.", "With spin–orbit coupling a gap in r²SCAN+rVV10 is usually too narrow, so it needn't be nearer the real one than the gap without."], "caution": "Some of these results are doubtful; see the notes after them.", "structure": {"cell": {"a": 6.082}, "sites": [["Zn", "4a", 0, 0, 0], ["Te", "4c", 0.25, 0.25, 0.25]], "relaxed_in": "r²SCAN+rVV10", "starting_structure": "a measured one from the Crystallography Open Database"}, "values": {"net_doping_per_cm3": [1e+18, 1e+19, 1e+20, 1e+21], "seebeck_coefficient_microvolt_per_K": {"300 K": [-225, -77, -71, null], "600 K": [-321, -151, -124, null], "900 K": [-418, -246, -178, null]}, "seebeck_coefficient_with_scattering_by_density_of_states_microvolt_per_K": {"300 K": [-176, -44, 55, null], "600 K": [-258, -88, 33, null], "900 K": [-315, -132, 3, null]}, "conductivity_over_relaxation_time_1e18_per_ohm_m_s": {"300 K": [0.22, 2.0, 14, null], "600 K": [0.2, 1.9, 14, null], "900 K": [0.18, 1.7, 13, null]}, "fermi_level_above_the_conduction_band_bottom_eV": {"300 K": [0.01, 0.13, 0.4, null], "600 K": [-0.05, 0.11, 0.37, null], "900 K": [-0.15, 0.05, 0.32, null]}, "conductivity_mass_in_electron_masses": {"300 K": [0.13, 0.14, 0.2, null], "600 K": [0.14, 0.15, 0.21, null], "900 K": [0.16, 0.17, 0.22, null]}, "seebeck_mass_in_electron_masses": {"300 K": [0.12, 0.12, 0.52, null], "600 K": [0.13, 0.14, 0.51, null], "900 K": [0.19, 0.22, 0.57, null]}, "highest_power_factor_over_relaxation_time_1e10_W_per_m_K2_s": {"300 K": 11, "600 K": 39, "900 K": 85}, "doping_at_that_power_factor_per_cm3": {"300 K": 3e+20, "600 K": 3e+20, "900 K": 4e+20}, "seebeck_coefficient_at_that_power_factor_microvolt_per_K": {"300 K": -57, "600 K": -103, "900 K": -140}, "with_a_coefficient_of_at_least_100_microvolt_per_K": {"highest_power_factor_over_relaxation_time_1e10_W_per_m_K2_s": {"300 K": 1.4}, "doping_at_that_power_factor_per_cm3": {"300 K": 3e+18}, "seebeck_coefficient_at_that_power_factor_microvolt_per_K": {"300 K": -136}}, "gap_of_these_bands_eV": 2.02}, "ground_state": {"method": "r²SCAN+rVV10", "program": "dft", "energy_above_hull_meV_per_atom": 0, "magnetic_order": "none"}, "notes_on_the_results": {"notes": ["The bands are r²SCAN's, corrected by a fit to HSE06's own levels at 58 k-points. Near the edges the fit misses a point that is left out of it by about 1 meV, on average.", "The bands have a gap of 2.02 eV, against a gap of 1.60 eV in r²SCAN with spin–orbit coupling.", "Within 0.3 eV of their bottom, the conduction bands have minima at Γ (one valley).", "A null Seebeck coefficient at one doping is where the Fermi level would lie over 0.5 eV beyond the gap, which wasn't calculated.", "The highest power factor is sought among the dopings of 10¹⁷ to 10²¹ per cm³ that give the coefficient the carriers' own sign, and leave the Fermi level within 0.5 eV of the gap. At 300, 600 and 900 K it is still rising at one of those limits. At 300 K its coefficient is under 100 μV/K in size, so the carriers' own conduction of heat would leave a poor thermoelectric."]}, "run_times": {"this_property": ["r²SCAN single point, 2 runs (2 atoms): 2 s (6×6×6 k-mesh) and 2 s (9×9×9 k-mesh) on 4 vCPUs (Intel Xeon).", "r²SCAN single point with band energies, 2 runs (2 atoms, 6×6×6 k-mesh): 2 s (bands at 45 k-points) and 2 s (bands at 9 k-points) on 4 vCPUs (Intel Xeon).", "r²SCAN+SOC single point with band energies, 6 runs (2 atoms, 6×6×6 k-mesh): from 5 s (bands at 10 k-points) to 15 s (bands at 67 k-points) on 4 vCPUs, summing to 49 s.", "Gaussian-process model of a hybrid's correction to the bands, 3 runs: 1 s each on 4 vCPUs (AMD EPYC), summing to 3 s.", "HSE06+SOC single point with band energies, 2 runs (2 atoms, 5×5×5 k-mesh, light settings): 2.4 min (bands at 28 k-points) and 3.6 min (bands at 20 k-points) on 16 vCPUs (AMD EPYC).", "BoltzTraP2, band interpolation and Boltzmann transport (2 atoms, 10 bands, 111 irreducible k-points): 17 s on 4 vCPUs (AMD EPYC).", "BoltzTraP2, band interpolation and search for valleys (2 atoms, 10 bands, 111 irreducible k-points): 20 s on 4 vCPUs (AMD EPYC).", "Together these used 1.7 vCPU-hours."]}}